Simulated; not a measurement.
{"formula": "Eu5Sn3S12", "space_group": "Pmc2_1", "property": "magnetic ground state among collinear orders", "method": {"name": "r²SCAN", "program": "dft", "known_error": "On compounds whose moments are Eu's in our tests, it told rightly whether a magnet has a net moment or is an antiferromagnet in 40 of 65, gave a net moment to 25 of the 51 antiferromagnets, and gave moments to all 6 that have no magnetic order. Its competing phases and elements may have used any of our builds. Put on one zero, their energies agreed within 0.13 meV per atom in nine of ten, but about one magnetic run in fifty ended in another state."}, "notes": ["The moments are spins alone, and a site's is that within a sphere whose radius is about 0.4 of its atom's shortest bond.", "A label such as Eu1 counts that element's sites, in the structure's order.", "The values with spin–orbit coupling rest on a further run, with no atom moved and the spins started along c. All the others leave it out.", "The polarisation is averaged over about 0.1 eV.", "r²SCAN can make the volume of a compound of divalent Eu 5% too small.", "r²SCAN can choose the wrong magnetic order in a metal."], "caution": "Some of these results are doubtful; see the notes after them.", "structure": {"cell": {"a": 3.938, "b": 20.267, "c": 11.568}, "sites": [["Eu", "2a", 0, 0.0889, 0], ["Eu", "2a", 0, 0.1028, 0.3669], ["Eu", "2a", 0, 0.2603, 0.7817], ["Eu", "2a", 0, 0.3819, 0.4089], ["Eu", "2a", 0, 0.4123, 0.038], ["Sn", "2b", 0.5, 0.09, 0.6754], ["Sn", "2b", 0.5, 0.2488, 0.1885], ["Sn", "2b", 0.5, 0.4241, 0.6951], ["S", "2a", 0, 0.0226, 0.7604], ["S", "2a", 0, 0.1617, 0.5955], ["S", "2a", 0, 0.2442, 0.3379], ["S", "2a", 0, 0.2553, 0.0423], ["S", "2a", 0, 0.4902, 0.7551], ["S", "2b", 0.5, 0.0236, 0.4899], ["S", "2b", 0.5, 0.1234, 0.1837], ["S", "2b", 0.5, 0.1606, 0.8553], ["S", "2b", 0.5, 0.3195, 0.5905], ["S", "2b", 0.5, 0.3548, 0.8761], ["S", "2b", 0.5, 0.3729, 0.2166], ["S", "2b", 0.5, 0.4794, 0.4993]], "relaxed_in": "r²SCAN", "starting_structure": "a measured one from the Crystallography Open Database"}, "values": {"magnetic_order": "ferromagnetic", "kind_of_order_is_decided_in_this_method": false, "net_moment_μB_per_formula_unit": 33.0, "magnetisation_T": 0.83, "site_moments_μB": {"Eu1": 6.59, "Eu2": 6.5, "Eu3": 6.57, "Eu4": 6.59, "Eu5": 6.57, "S1": -0.03, "S6": -0.05, "S7": -0.05, "S8": -0.05, "S9": -0.03, "S10": -0.05, "S11": -0.05, "S12": -0.05}, "spin_polarisation_at_fermi_level_percent": 100, "whole_band_gap_of_the_insulating_spin_eV": 1.23, "with_spin_orbit": {"sizes_of_spin_moments_μB": {"Eu": 6.54}, "net_spin_moment_μB_per_formula_unit": 32.89}, "without_it_on_the_same_k_points": {"sizes_of_spin_moments_μB": {"Eu": 6.56}, "net_spin_moment_μB_per_formula_unit": 33.0}, "list_of_orders": [{"order": "parallel spins", "energy_meV_per_magnetic_atom": 0}, {"order": "spins opposed in none of the Eu1–Eu3 pairs at 4.29 Å, none of the Eu4–Eu5 pairs at 4.33 Å, all at 4.43 Å, none of the Eu2–Eu4 pairs at 5.68 Å, none of the Eu2–Eu3 pairs at 5.76 Å and none of the Eu1–Eu3 pairs at 5.83 Å", "energy_meV_per_magnetic_atom": 0.2}, {"order": "spins opposed in none of the Eu1–Eu3 pairs at 4.29 Å, all of the Eu4–Eu5 pairs at 4.33 Å, none at 4.43 Å, all of the Eu2–Eu4 pairs at 5.68 Å, none of the Eu2–Eu3 pairs at 5.76 Å and none of the Eu1–Eu3 pairs at 5.83 Å", "energy_meV_per_magnetic_atom": 0.7}]}, "ground_state": {"method": "r²SCAN", "program": "dft", "energy_above_hull_meV_per_atom": 0}, "notes_on_the_results": {"notes": ["By their coarse meshes of k-points, the list's energies can be several meV off.", "The magnetic order is undecided, since the lowest states are too close to rank with confidence. One of them has opposed spins and no net moment, and the values are for another. The pairs that S bridges at over 140° are Eu–S–Eu at 5.68 to 6.81 Å (151 to 178°).", "This is the lowest state found from 73 collinear starts. The list's distances and energies, per Eu, are from rougher runs with fewer k-points, on the structure relaxed from parallel spins. With the full k-points, and relaxed only where that promised a gain, the best other state lies 0.7 meV per Eu higher. The list leaves out further states, from +1.3 up.", "It is a half-metal, with its gap in the minority spin. r²SCAN puts europium's filled 4f states too high, which often closes a gap, and then makes its magnetic order and spin polarisation unreliable. In that functional the crystal's electrons nearly fill whole bands, so the real one may well be a semiconductor.", "Spin–orbit coupling takes the ground state's density of states at the Fermi level from 1.05 to 1.27 per eV per atom. So large a change may come from a sharp peak, and is then unreliable."]}}